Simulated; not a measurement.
{"fragment": "CH3CH2OH", "formula": "C2H6O", "covered_by": "O*, 12 in the cell, or 10.7 a nm²", "face": "Mo(110)", "about": "Part of a network of reactions for the thermal atomic layer deposition of Mo on itself. The slab was cut from the crystal at rev-vdW-DF2's lattice (a = 3.149 Å), and is 6.7 Å thick, with its lowest 50% of atoms held. In rev-vdW-DF2's tests of this slab with Cl, CO and an adatom, a finer k-mesh than the energies' moved an energy of adsorption by up to 0.03 eV (1.5%), a wider cell (where the site was the same) by 0.02 eV (0.8%), and more held layers by 0.02 eV (0.9%), where the percentages are of those energies' mean size. ", "method": "Plane-wave PAW DFT in our DFT code. rev-vdW-DF2 made the structures and vibrations, from starts that learned potentials proposed, and r²SCAN+rVV10, optB88-vdW and RPBE are single points on those structures. optB88-vdW is close kin to rev-vdW-DF2, so their agreement shows little. RPBE has no dispersion, so it binds large fragments too weakly, to the slab and to each other. A star marks what is adsorbed. Energies are electronic, with no zero-point energy unless they say so. PET-MAD ran with D3 dispersion. The slab is Mo64, with its lowest 32 atoms held, in a cell of 1.12 nm² by 25 Å, with a dipole correction. Its k-mesh is 2×2 shifted for structures and 3×3 for energies, which are extrapolated from a Gaussian smearing of 0.2 eV. Each energy had a search for lower electronic states. rev-vdW-DF2's also tested for a magnet, and the other methods have spin only where it found one. In a bond or a structure the slab's atoms are marked (s) and the layer's (l), and z is from the slab's highest atom under the layer alone. Atoms count as bonded within 1.22 times the sum of their covalent radii plus 0.1 Å, and hollows of different stacking aren't told apart. Wavenumbers are with the slab held still, so by the reduced mass the stretch of a bond to one of its atoms is too low, by up to about half where that atom is much the lighter. The layer is held still too, so the stretch of a heavy atom's bond to one of its light atoms can be several times too low. The layer's copies are spectators, and whatever the equation names is added to them. Every structure has that same count, which stay whole on the slab but are arranged anew, and its energy is taken against the layer alone, as its own search arranged it, which needn't be the lowest way. What is added can squeeze the spectators into the rest of a small cell, which can cost more than on a wide face at this coverage. Only a metal atom that is added, bare or in a complex, may bond to spectators, and not if one of its ligands is their like. Any other bond to one counts as another species, and so as another step. Whether such a layer would form, or last at a process's temperature, isn't tested here.", "the_layer_alone_in_rev-vdW-DF2": {"copies_by_their_bonds": {"O to 3 Mo": 11, "O to 4 Mo": 1}}, "known_errors": ["Against 9 binding energies of H, O and small molecules on Ru, Rh and Ir, derived from measurements, the mean absolute error was 0.33 eV (29% of the mean size) in rev-vdW-DF2, 0.49 (43%) in r²SCAN+rVV10, 0.33 (29%) in optB88-vdW and 0.29 (25%) in RPBE. In rev-vdW-DF2, all of them were too strong. RPBE's error is mostly that of NH₃ and two alkanes, which it binds too weakly or not at all. In rev-vdW-DF2, 7 differences between them of over 0.2 eV (0.61 on average) were 25% off, and 100% had the right sign. So rev-vdW-DF2 missed our pass mark (0.2 eV and 25%, with differences under 50% off and 85% right in sign). Trends between faces are barely tested. No measured case had a halogen, a precursor or a large ligand, or was on Mo or a compound.", "That check is of clean faces. Among spectators only two values were checked, water's binding among O on Ru and CO's barrier to burning among O on Rh (with 0.44 of a layer, against the measured 0.5), and the mean absolute error was 0.18 eV (20% of the mean size) in rev-vdW-DF2, 0.33 (37%) in r²SCAN+rVV10, 0.18 (21%) in optB88-vdW and 0.27 (30%) in RPBE. These are too few for a pass.", "A lower arrangement may exist. A fragment that is no step's reactant has seldom had such a start.", "Of 161 random states and tops on covered faces, a search twice as long from another seed found one lower by over 0.1 eV for 29 (18%), by 1.12 eV at most, and only a higher one for 25. It found one for 1 of the 2 that had none.", "In 14 random cases with no spin in the narrower cells, VASP's r²SCAN+rVV10 gave the saddles' heights over their two ends within 0.008 eV of this program's on average (1.0% of their mean size), and 0.04 eV at worst."], "search": "The learned potential PET-MAD relaxed 72 starts, and then 32 changes to the lowest. Another learned potential relaxed the lowest again. DFT relaxed 5 of the proposed structures.", "reaction": "CH3CH2OH(g) → CH3CH2OH*", "its_energy_eV": {"covered": {"rev-vdW-DF2": -1.16, "r²SCAN+rVV10": -1.34, "optB88-vdW": -1.25, "RPBE": -0.23, "range": "1.11 eV, 112% of their mean size (0.18 eV without RPBE)", "signs": "agree"}, "clean": {"rev-vdW-DF2": -0.92, "r²SCAN+rVV10": -1.08, "optB88-vdW": -0.96, "RPBE": -0.14}}, "rise_from_the_clean_face_eV": {"rev-vdW-DF2": -0.24, "r²SCAN+rVV10": -0.26, "optB88-vdW": -0.29, "RPBE": -0.09, "range": "0.20 eV, 91% of their mean size (0.05 eV without RPBE)", "signs": "agree"}, "in_rev-vdW-DF2": {"bonded": "O to 2 Mo", "bonded_on_the_clean_face": "O to 2 Mo", "bonds_to_the_slab_Å": {"O8–Mo(s)": [2.34, 2.41]}, "own_bonds_Å": {"C1–H2": 1.1, "C1–H3": 1.1, "C1–H4": 1.1, "C1–C5": 1.51, "C5–H6": 1.1, "C5–H7": 1.1, "C5–O8": 1.49, "O8–H9": 0.98}, "bader_charge_e": 0.08, "bader_charges_e": {"C1": 0.03, "H2": 0.03, "H3": 0.01, "H4": 0.03, "C5": 0.37, "H6": 0.04, "H7": 0.09, "O8": -1.08, "H9": 0.57}, "work_function_eV": {"the_layer_alone": 5.94, "with_it": 4.89}, "wavenumbers_cm-1": "47 60 112 149 197 216 307 420 516 784 788 961 1060 1087 1231 1305 1351 1370 1431 1435 1457 2947 2980 3017 3022 3050 3481", "to_the_nearest_spectators_Å": ["H7–O(l) 2.21", "O8–O(l) 2.75", "H4–O(l) 2.87"], "structure_Å": "C1 0.00 0.00 3.67; H2 0.05 -0.68 4.54; H3 -0.30 1.00 4.03; H4 -0.77 -0.38 2.99; C5 1.35 0.02 3.00; H6 2.16 0.39 3.65; H7 1.64 -0.95 2.60; O8 1.33 0.94 1.82; H9 1.34 1.87 2.15; Mo(s) 0.11 0.96 -0.18; Mo(s) 2.77 1.01 -0.11; O(l) 2.16 -2.48 1.09; O(l) 3.31 2.68 1.02; O(l) -0.53 -2.49 1.05"}, "run_times": ["a search for a fragment's layers with the learned potential PET-MAD (89 atoms): 1,288 s on 16 vCPUs (AMD EPYC).", "anneals by molecular dynamics, and relaxations with a learned potential, and not DFT (76 atoms): 125 s on one shared H100.", "relaxations with a learned potential, and not DFT, 2 runs (76 to 85 atoms): 2 s each on one shared H100.", "rev-vdW-DF2 relaxation of a slab in our DFT code, 10 runs (76 to 85 atoms): 40 to 601 s each on 16 vCPUs (AMD EPYC, Intel Xeon).", "rev-vdW-DF2 single point on a slab in our DFT code, with a search for lower electronic states, 4 runs (76 to 85 atoms): 20 to 417 s each on 16 vCPUs (AMD EPYC).", "a search for a fragment's poses with the learned potential PET-MAD (73 atoms): 307 s on 16 vCPUs (AMD EPYC).", "a search for a fragment's poses among spectators with the learned potential PET-MAD (85 atoms): 264 s on 16 vCPUs (Intel Xeon).", "r²SCAN+rVV10 single point on a slab in our DFT code, with a search for lower electronic states, 2 runs (76 to 85 atoms): 150 to 343 s each on 16 vCPUs (AMD EPYC).", "optB88-vdW single point on a slab in our DFT code, with a search for lower electronic states, 2 runs (76 to 85 atoms): 68 to 73 s each on 16 vCPUs (AMD EPYC).", "RPBE single point on a slab in our DFT code, with a search for lower electronic states, 2 runs (76 to 85 atoms): 35 to 56 s each on 16 vCPUs (AMD EPYC).", "rev-vdW-DF2 force constants of an adsorbate by finite differences in our DFT code, 2 runs (85 atoms): 430 to 664 s each on 16 vCPUs (AMD EPYC, Intel Xeon)."]}